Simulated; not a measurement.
{"step": "SiCl2N(C(CH3)(NCH3))(CH3)* → Me-amd* + SiCl2*", "abbreviations": {"Me-amd": "N,N'-dimethylacetamidinate, C4H9N2"}, "face": "CoSi₂(111)", "about": "Part of a network of reactions for the thermal atomic layer deposition of CoSi2 on itself. The slab was cut from the crystal at rev-vdW-DF2's lattice (a = 5.349 Å), and is 10.7 Å thick, with its lowest 50% of atoms held and Si outermost. In rev-vdW-DF2 it had the lowest surface energy of 18 endings of 9 low-index faces that aren't polar, each in its smallest cell, at chemical potentials midway between those of the film's equilibria with its two neighbouring solids. In rev-vdW-DF2's tests of this slab with Cl, CO and an adatom, a finer k-mesh than the energies' moved an energy of adsorption by up to 0.02 eV (1.6%), a wider cell (where the site was the same) by 0.01 eV (1.2%), and more held layers by 0.09 eV (7.5%), where the percentages are of those energies' mean size.", "method": "Plane-wave PAW DFT in our DFT code. rev-vdW-DF2 made the structures and vibrations, from starts that learned potentials proposed, and r²SCAN+rVV10, optB88-vdW and RPBE are single points on those structures. optB88-vdW is close kin to rev-vdW-DF2, so their agreement shows little, and RPBE has no dispersion, so it binds large fragments too weakly. A star marks what is adsorbed. Each fragment is alone in its cell on a clean face, where a film that grows is crowded and rough. Energies are electronic, with no zero-point energy unless they say so. The slab is Co36Si72, with its lowest 54 atoms held, in a cell of 1.12 nm² by 27.5 Å, with a dipole correction. Its k-mesh is 2×2 shifted for structures and 3×3 shifted for energies, which are extrapolated from a Gaussian smearing of 0.2 eV. Each energy had a search for lower electronic states. rev-vdW-DF2's also tested for a magnet, and the other methods have spin only where it found one. Wavenumbers are with the slab held still, so by the reduced mass the stretch of a bond to one of its atoms is too low, by up to about half where that atom is much the lighter. Reactants and products are each at their lowest found, and apart, from runs that aren't among those timed here. Atoms count as bonded within 1.22 times the sum of their covalent radii plus 0.1 Å, and hollows of different stacking aren't told apart.", "search": "The learned potential PET-MAD began 18 scans and 40 guesses with the bonds half made, and refined the lowest, which it also tried at 24 other places. Another learned potential climbed from 32 copies of the lowest tops. DFT tried 2 of the lowest paths, and a lower one may exist. Moves between sites and conformers are taken to be faster than the step. One calculator jumped between all these structures, which is the likely cause of any warning on its trajectory's energy.", "known_errors": ["Against 15 barriers of small molecules on Ru, Rh, Ir and NiAl, derived from measurements (three are those of functionals that match molecular beams, one of them RPBE), the mean absolute error was 0.41 eV (46% of the mean size) in rev-vdW-DF2, 0.50 (55%) in r²SCAN+rVV10, 0.35 (39%) in optB88-vdW and 0.16 (18%) in RPBE. On average rev-vdW-DF2 put the 7 from the gas 0.56 eV (77%) too low, the 5 splittings on the surface 0.29 eV (31%) too low and the 3 recombinations 0.28 eV (22%) too high. In rev-vdW-DF2, 29 differences between them of over 0.2 eV (0.87 on average) were 58% off, and 86% had the right sign. So rev-vdW-DF2 missed our pass mark (0.2 eV and 25%, with differences under 50% off and 85% right in sign). RPBE met it. Trends between faces are barely tested. No measured case had a halogen, a precursor or a large ligand, or was on Mo or a silicide.", "A random 162 steps were searched again on PET-MAD alone, about three times as hard and from another seed. In rev-vdW-DF2 its top was over 0.1 eV lower (about 14% of a typical barrier) in 24, and that much higher in 11. Only 10 of the lower ones were converged saddles that lead to the products, and those were at most 0.5 eV lower.", "As a test of the program alone, VASP made r²SCAN+rVV10 single points on the same structures for 1099 steps of smaller fragments without spin. Its barriers differed from our DFT code's by a mean 0.004 eV (0.6% of their mean size), and by at most 0.03."], "outcome": "The top is a saddle that was converged on DFT's forces, with a negative curvature along its mode. DFT relaxations from its two sides gave the structures before and after it. Those could stop at 0.05 eV/Å, so either may be a shelf and no true minimum.", "top_above_the_reactants_eV": {"rev-vdW-DF2": 0.73, "r²SCAN+rVV10": 0.7, "optB88-vdW": 0.8, "RPBE": 0.81, "range": "0.11 eV, 14% of their mean size (0.10 eV without RPBE)"}, "reaction_energy_eV": {"rev-vdW-DF2": 0.38, "r²SCAN+rVV10": 0.25, "optB88-vdW": 0.45, "RPBE": 0.15, "range": "0.30 eV, 98% of their mean size (0.20 eV without RPBE)", "signs": "agree"}, "rates": {"about": "By transition-state theory, at kT/h over the highest in free energy of the top and the two sides, with no tunnelling, diffusion or count of equivalent paths. Where two fragments meet, a constant is per site, and is to be multiplied by both coverages. The adsorbate's atoms vibrate harmonically on a rigid slab, with imaginary modes and those under 50 cm⁻¹ raised to that, which understates the entropy of what is loosely bound.", "°C": [200, 300, 400], "forward": {"rev-vdW-DF2_zero_point_change_to_the_top_eV": -0.01, "rev-vdW-DF2_prefactor_over_the_top_at_300_°C_per_s": "2.0e+12", "log10_rate_constant_per_s": {"rev-vdW-DF2": [4.6, 6.0, 6.9], "r²SCAN+rVV10": [5.0, 6.3, 7.2], "optB88-vdW": [3.9, 5.4, 6.4], "RPBE": [3.8, 5.3, 6.3], "range": [1.2, 1.0, 0.9], "range_without_RPBE": [1.1, 0.9, 0.8]}}, "backward": {"rev-vdW-DF2_zero_point_change_to_the_top_eV": 0.01, "rev-vdW-DF2_prefactor_over_the_top_at_300_°C_per_s": "3.1e+11", "log10_rate_constant_per_s": {"rev-vdW-DF2": [7.6, 8.3, 8.7], "r²SCAN+rVV10": [6.7, 7.5, 8.1], "optB88-vdW": [7.7, 8.3, 8.8], "RPBE": [4.3, 5.6, 6.4], "range": [3.4, 2.7, 2.4], "range_without_RPBE": [1.0, 0.8, 0.7]}}}, "in_rev-vdW-DF2": {"apart": {"SiCl2N(C(CH3)(NCH3))(CH3)*": "N to 1 Si; Si to 1 Co and 3 Si", "Me-amd*": "N to 1 Co; N to 1 Si", "SiCl2*": "Si to 1 Co and 1 Si"}, "along_the_path": {"before": {"eV_against_the_top_on_the_structures_mesh": -0.13, "parting_N11–Si16_Å": 1.98, "bonded": "N to 1 Co; N to 1 Si; Si to 1 Co and 2 Si"}, "top": {"eV_against_the_top_on_the_structures_mesh": 0.0, "parting_N11–Si16_Å": 2.47, "bonded": "N to 1 Co; N to 1 Si; Si to 1 Co and 2 Si"}, "after": {"eV_against_the_top_on_the_structures_mesh": -0.47, "parting_N11–Si16_Å": 3.52, "bonded": "N to 1 Co and 1 Si; N to 1 Si; Si to 1 Co and 1 Si"}}, "at_the_top": {"bonds_to_the_slab_Å": {"N5–Co(s)": [2.02], "N11–Si(s)": [1.87], "Si16–Co(s)": [2.17], "Si16–Si(s)": [2.59, 2.81]}, "own_bonds_Å": {"C1–N5": 1.47, "N5–C6": 1.32, "C6–C7": 1.5, "C6–N11": 1.38, "N11–C12": 1.47, "Si16–Cl17": 2.11, "Si16–Cl18": 2.1}, "bader_charge_e": -0.54, "bader_charges_e": {"C1": 0.29, "N5": -1.1, "C6": 0.98, "C7": 0.02, "N11": -1.39, "C12": 0.3, "Si16": 1.55, "Cl17": -0.73, "Cl18": -0.73}, "work_function_eV": {"clean": 5.15, "with_it": 3.97}, "d_band_centre_of_the_bonded_atoms_when_clean_eV": -1.26, "largest_move_of_a_slab_atom_Å": 0.41, "wavenumbers_cm-1": "128i 48 58 84 111 117 134 141 146 158 192 224 229 241 250 287 295 361 374 422 464 507 526 574 620 805 949 1003 1014 1072 1095 1111 1120 1149 1313 1356 1379 1405 1407 1420 1432 1437 1451 1455 1520 2923 2934 2955 2986 3006 3009 3030 3038 3100", "structure_Å": "C1 0.00 0.00 2.42; H2 -0.20 -0.79 1.68; H3 0.94 -0.25 2.93; H4 -0.83 0.00 3.14; N5 0.09 1.30 1.74; C6 0.28 2.35 2.51; C7 0.59 2.28 3.98; H8 1.59 2.71 4.16; H9 -0.14 2.87 4.55; H10 0.58 1.26 4.36; N11 0.15 3.61 1.95; C12 0.76 4.76 2.64; H13 0.40 4.83 3.68; H14 1.86 4.68 2.63; H15 0.47 5.67 2.12; Si16 -2.21 4.25 1.68; Cl17 -2.72 2.58 2.87; Cl18 -2.41 5.74 3.14; Co(s) -0.11 1.39 -0.27; Si(s) 0.02 3.64 0.09; Co(s) -1.97 4.61 -0.45; Si(s) -4.01 3.52 -0.04"}}, "run_times": ["a search for a fragment's poses with the learned potential PET-MAD (126 atoms): 1,646 s on 16 vCPUs (AMD EPYC).", "a search for a step's saddles with the learned potential PET-MAD (126 atoms): 1,406 s on 16 vCPUs (AMD EPYC).", "rev-vdW-DF2 search for a saddle and its ends in our DFT code, with the learned potential PET-MAD choosing the steps (126 atoms): 1,378 s on 16 vCPUs (AMD EPYC).", "rev-vdW-DF2 relaxation of a slab in our DFT code (108 atoms): 32 s on 16 vCPUs (AMD EPYC).", "rev-vdW-DF2 single point on a slab in our DFT code, with a search for lower electronic states, 3 runs (108 to 126 atoms): 19 to 277 s each on 16 vCPUs (AMD EPYC).", "r²SCAN+rVV10 single point on a slab in our DFT code, with a search for lower electronic states, 2 runs (108 to 126 atoms): 115 to 232 s each on 16 vCPUs (AMD EPYC, Intel Xeon).", "optB88-vdW single point on a slab in our DFT code, with a search for lower electronic states, 2 runs (108 to 126 atoms): 45 to 65 s each on 16 vCPUs (AMD EPYC).", "RPBE single point on a slab in our DFT code, with a search for lower electronic states, 2 runs (108 to 126 atoms): 34 to 83 s each on 16 vCPUs (AMD EPYC).", "searches for saddles and their ends with a learned potential, and not DFT (126 atoms): 27 s on one shared H100.", "rev-vdW-DF2 force constants of an adsorbate by finite differences in our DFT code, 3 runs (126 atoms): 475 to 1,993 s each on 16 vCPUs (AMD EPYC, Intel Xeon)."]}